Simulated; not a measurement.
{"formula": "SrW4O12", "space_group": "Im-3m", "property": "band gap", "method": {"name": "HSE06, without phonons or spin–orbit coupling", "program": "dft", "known_error": "In our tests HSE06 left no gap in two magnets that are measured to have one of about 1 eV or more."}, "notes": ["The calculation keeps the crystal's symmetry, so it could miss a gap that needs orbitals or charges to order, or atoms to pair.", "The remaining notes are on the crystal's structure and ground state.", "r²SCAN+U can choose the wrong magnetic order, or give one to a crystal that really has none."], "caution": "Some of these results are doubtful; see the notes after them.", "structure": {"cell": {"a": 7.691}, "sites": [["Sr", "2a", 0, 0, 0], ["W", "8c", 0.25, 0.25, 0.25], ["O", "24h", 0, 0.2463, 0.2463]], "relaxed_in": "r²SCAN+U (U = 3 eV on W)", "starting_structure": "a calculated one from the Alexandria database"}, "values": {"band_gap_eV": 0.0}, "ground_state": {"method": "r²SCAN+U", "program": "dft", "energy_above_hull_meV_per_atom": 32, "band_gap_eV": 0.0, "band_gap_with_spin_orbit_eV": 0.0, "magnetic_order": "ferromagnetic", "kind_of_order_is_decided_in_this_method": false}, "notes_on_the_results": {"notes": ["Neither spin has a gap at the Fermi level in HSE06.", "HSE06's run for the gap ends with other moments than the ground state's: the net moment per formula unit goes from 0.44 to 0.10 μB.", "The remaining notes are on the crystal's structure and ground state.", "One compound that might be among its lowest competing phases, W₈O₂₁ (from the Materials Project, space group Pbam, with 116 atoms in its primitive cell), went uncalculated, so the energy above the hull may be too low.", "The ground state's Fermi level lies about 1.3 eV above a gap of about 1.0 eV, with 2 electrons between them for every 17 atoms.", "The crystal comes out as a metal with its U, which suits insulators: a U favours moments, and an order of charges or orbitals that would open a gap can be missed.", "The moments vanish in a run with spin–orbit coupling, so the magnetic order that is given may exist only without it."]}, "run_times": {"this_property": ["HSE06 single point, 2 runs (17 atoms, 4×4×4 k-mesh, spin-polarised): 56 to 74 s each on 16 vCPUs (AMD EPYC).", "PBEsol+U single point, 2 runs (17 atoms, 3×3×3 k-mesh, spin-polarised): 5 to 6 s each on 4 vCPUs (AMD EPYC).", "PBEsol+U search for the lowest filling of the orbitals (17 atoms, 3×3×3 k-mesh, spin-polarised, light settings): 11 s on 4 vCPUs (AMD EPYC).", "Together these used 36 vCPU-minutes."]}}